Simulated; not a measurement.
{"formula": "FrNiCoF6", "space_group": "Imma", "property": "band gap", "method": {"name": "HSE06, without phonons or spin–orbit coupling, but for the values that name the coupling", "program": "dft", "known_error": "In our tests on 44 magnetic insulators of 3d metals, HSE06 missed the measured gap, mostly an edge of absorption, by 0.7 eV on average, and was usually too wide."}, "notes": ["The least direct gap is taken within one spin.", "That is with the moments along c, and is only an estimate, since a magnet's band edges may be other states in the two methods.", "Coordinates of k are in the reciprocal axes of the conventional cell.", "The remaining notes are on the crystal's structure and ground state.", "Nearly all the compounds of Fr from which the hull is built are copies of like elements' compounds, so a missing competing phase is likelier than usual.", "r²SCAN+U can choose the wrong magnetic order, or give one to a crystal that really has none."], "values": {"band_gap_eV": 2.3, "gap_type": "between opposite spins", "valence_top_at": "Γ", "conduction_bottom_at": "Γ", "least_direct_gap_eV": 2.39, "least_direct_gap_at": "zone-boundary point k = (0, 0, 1)", "band_gap_with_spin_orbit_eV": 2.27, "sizes_of_the_largest_moments_within_atomic_spheres_μB": {"Co": 3.2, "Ni": 1.74, "F": 0.14}}, "structure": {"cell": {"a": 7.336, "b": 7.313, "c": 10.282}, "sites": [["Fr", "4e", 0, 0.25, 0.6295], ["Ni", "4a", 0, 0, 0], ["Co", "4c", 0.25, 0.25, 0.25], ["F", "4e", 0, 0.25, 0.3183], ["F", "4e", 0, 0.25, 0.9296], ["F", "16j", 0.1956, 0.0619, 0.1292]], "relaxed_in": "r²SCAN+U (U = 2.4 eV on Ni and 2.3 eV on Co)", "starting_structure": "a guess, made by putting other elements into another crystal's structure, with its cell estimated from like compounds, by learned potentials and a fit to DFT's volumes"}, "ground_state": {"method": "r²SCAN+U", "program": "dft", "energy_above_hull_meV_per_atom": 0, "band_gap_eV": 1.12, "band_gap_with_spin_orbit_eV": 1.1, "magnetic_order": "ferrimagnetic"}, "notes_on_the_results": {"notes": ["The valence top is in the majority spin, and the conduction bottom in the other.", "The gap with spin–orbit coupling is HSE06's, less the 0.03 eV that the coupling takes from the gap in r²SCAN+U on this structure."]}, "run_times": {"this_property": ["HSE06 single point with band energies (18 atoms, 3×3×3 k-mesh, bands at 5 k-points, spin-polarised): 25 s on 32 vCPUs (AMD EPYC)."]}}